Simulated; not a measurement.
{"formula": "Rh2InSn", "space_group": "I4/mmm", "property": "Bader charges", "method": {"name": "r²SCAN, with Bader's analysis of the density", "program": "our DFT code", "known_error": "In our tests on over 100 crystals, our DFT code's and VASP's mean charges of an element differed by 0.01 e in the median, and by about 0.3 e at most, in perchlorates, where our DFT code's match a calculation with all the electrons."}, "notes": ["A Bader charge is not an oxidation state: in a salt it's usually smaller, and in an alloy it also counts how the atoms share the space.", "Our own script averages the atoms' charges, and gives any maximum of the density on a bond between two like atoms of a non-metal or metalloid to those atoms.", "Electrons between the atoms, as in an electride, count as an atom's unless the density has a maximum there.", "The values leave out spin–orbit coupling."], "structure": {"cell": {"a": 4.369, "c": 6.985}, "sites": [["Rh", "4d", 0, 0.5, 0.25], ["In", "2a", 0, 0, 0], ["Sn", "2b", 0, 0, 0.5]], "relaxed_in": "r²SCAN", "starting_structure": "a calculated one from the Open Quantum Materials Database"}, "values": {"mean_charges_e": {"Rh": -0.67, "In": 0.71, "Sn": 0.63}, "mean_basin_volumes_Å3": {"Rh": 17.8, "In": 14.8, "Sn": 16.3}}, "ground_state": {"method": "r²SCAN", "program": "our DFT code", "energy_above_hull_meV_per_atom": 81, "magnetic_order": "none"}, "run_times": {"this_property": ["Our DFT code, r²SCAN single point with Bader charges (4 atoms, 15×15×15 k-mesh): 17 s on 4 vCPUs (Intel Xeon)."]}}